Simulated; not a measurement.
{"formula": "AgNbMoO6", "space_group": "P-31c", "property": "effective masses", "method": {"name": "r²SCAN without spin–orbit coupling or phonons, as the bare bands' conductivity masses, averaged over each edge's carriers at 300 K", "program": "The DFT code and BoltzTraP2 26.3.1"}, "notes": ["A carrier's mass is the harmonic mean over directions.", "The distance to the next band is the least at one k-point, among the states within 0.1 eV of the edge.", "Coordinates of k are in the reciprocal axes of the conventional cell.", "The remaining notes are on the crystal's structure and ground state.", "r²SCAN puts Cu's and Ag's filled d levels too high, so such a compound's gap is typically 0.8 to 1.5 eV too narrow, and can close."], "caution": "Some of these results are doubtful; see the notes after them.", "values": {"electron_mass_mₑ": 1.8, "electron_masses_by_direction_mₑ": {"in the ab plane": 1.4, "along c": 3.9}, "electron_density_of_states_mass_mₑ": 3.0, "effective_density_of_conduction_states_at_300_K_per_cm3": 1.3e+20, "conduction_bottom_at": "near k = (0.33, 0.33, 0.48)", "distance_to_the_next_conduction_band_eV": 0.01, "hole_mass_mₑ": 1.1, "hole_masses_by_direction_mₑ": {"in the ab plane": 1.4, "along c": 0.74}, "hole_density_of_states_mass_mₑ": 2.6, "effective_density_of_valence_states_at_300_K_per_cm3": 1e+20, "valence_top_at": "M", "distance_to_the_next_valence_band_eV": 0.21}, "structure": {"cell": {"a": 5.216, "c": 9.868}, "sites": [["Ag", "2b", 0, 0, 0], ["Nb", "2c", "1/3", "2/3", 0.25], ["Mo", "2d", "2/3", "1/3", 0.25], ["O", "12i", 0.0093, 0.3834, 0.6412]], "relaxed_in": "r²SCAN", "starting_structure": "a calculated one from the Alexandria database"}, "ground_state": {"method": "r²SCAN", "program": "dft", "energy_above_hull_meV_per_atom": 87, "magnetic_order": "none"}, "notes_on_the_results": {"notes": ["The gap of these bands, 1.14 eV, is well under HSE06's with spin–orbit coupling, 1.98, so their edges may be other states than the real ones, or have other shapes."], "on_the_method": {"known_error": "These bands' gap is far from HSE06's, which our tests don't cover, and a light band's mass can then be off by a factor of two or more."}}, "run_times": {"this_property": ["r²SCAN single point with band energies, 2 runs (18 atoms, 48 k-points): 8 s (bands at 1 k-point) and 17 s (bands at 40 k-points) on 4 vCPUs (AMD EPYC).", "r²SCAN single point with band energies, 4 runs (18 atoms, 48 k-points): from 8 s (bands at 78 k-points) to 23 s (bands at 320 k-points) on 16 vCPUs (AMD EPYC), summing to 67 s.", "BoltzTraP2, band interpolation and Boltzmann transport (18 atoms, 5 bands, 259 irreducible k-points): 6 s on 4 vCPUs (Intel Xeon).", "Together these used 20 vCPU-minutes."]}}